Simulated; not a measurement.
{"formula": "NaCrF4", "space_group": "P2_1/c", "property": "magnetic ground state among collinear orders", "method": {"name": "r²SCAN+U (U = 1 eV on Cr)", "program": "dft", "known_error": "On oxides and halides with a U in our tests, it told rightly whether a magnet has a net moment or is an antiferromagnet in 158 of 184, missed measured ordered moments by 0.3 μB on average, and gave an order to 10 of 11 that really have none. Its competing phases and elements may have used any of our builds. Put on one zero, their energies agreed within 0.13 meV per atom in nine of ten, but about one magnetic run in fifty ended in another state."}, "notes": ["The moments are spins alone, and a site's is that within a sphere whose radius is about 0.4 of its atom's shortest bond.", "A label such as F1 counts that element's sites, in the structure's order.", "A crystal with this formula and space group has been made, but this one began from another, predicted structure, and needn't have the same arrangement of atoms.", "In our tests on five chlorides and bromides, the gap in r²SCAN with a U was up to 1.5 eV too narrow. We have tested no fluoride, whose gap may be several eV too narrow."], "caution": "Some of these results are doubtful; see the notes after them.", "values": {"magnetic_order": "antiferromagnetic", "kind_of_order_is_decided_in_this_method": true, "net_moment_μB_per_formula_unit": 0.0, "site_moments_μB": {"Cr": [2.36, -2.36], "F1": [0.03, -0.03]}, "list_of_orders": [{"order": "spins opposed in all of the Cr–Cr pairs at 3.67 Å, none at 4.83 Å and all at 5.92 Å", "energy_meV_per_magnetic_atom": -4.0}, {"order": "the ground state's order (spins opposed in all of the Cr–Cr pairs at 3.67 Å, none at 4.83 Å and none at 5.92 Å)", "energy_meV_per_magnetic_atom": -4.0}, {"order": "spins opposed in half of the Cr–Cr pairs at 3.67 Å, all at 4.83 Å and none at 5.92 Å", "energy_meV_per_magnetic_atom": -2.0}, {"order": "spins opposed in half of the Cr–Cr pairs at 3.67 Å, all at 4.83 Å and all at 5.92 Å", "energy_meV_per_magnetic_atom": -2.0}, {"order": "parallel spins", "energy_meV_per_magnetic_atom": 0}]}, "structure": {"cell": {"a": 5.921, "b": 4.831, "c": 5.515, "beta": 108.74}, "sites": [["Na", "2a", 0, 0, 0], ["Cr", "2d", 0.5, 0, 0.5], ["F", "4e", 0.1944, 0.1537, 0.3964], ["F", "4e", 0.3879, 0.7204, 0.6883]], "relaxed_in": "r²SCAN+U (U = 1 eV on Cr)", "starting_structure": "a calculated one from the Alexandria database"}, "ground_state": {"method": "r²SCAN+U", "program": "dft", "energy_above_hull_meV_per_atom": 10}, "notes_on_the_results": {"notes": ["By their coarse meshes of k-points, the list's energies can be several meV off.", "The crystal lies 10 meV per atom above another structure of this formula, a measured one (COD 1536792) in space group P2_1/c too but with its atoms arranged differently.", "Spins are opposed in all of the Cr–Cr pairs at 3.67 Å and in none at 4.83 Å. The spins form alternating (001) layers, 2.6 Å apart. The pairs that F bridges at over 140° are Cr–F–Cr at 3.67 Å (141°), all opposed.", "This is the lowest state found from 11 collinear starts. The list's distances and energies, per Cr, are from rougher runs with fewer k-points, on the structure relaxed from parallel spins. With the full k-points, and relaxed only where that promised a gain, this state lies 4.0 meV per Cr below parallel spins. Relaxing this order promised next to no gain, so its structure is the one to which the parallel start relaxed. The list leaves out further states, from −1.8 up."]}}